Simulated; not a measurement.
{"fragment": "Rh(MeCp)(chd)", "formula": "RhC12H15", "covered_by": "H*, 20 in the cell, or 11.2 a nm²", "abbreviations": {"MeCp": "methylcyclopentadienyl, C6H7", "chd": "1,3-cyclohexadiene, C6H8"}, "face": "Rh(211)", "about": "Part of a network of reactions for the thermal atomic layer deposition of Rh on itself. The slab was cut from the crystal at rev-vdW-DF2's lattice (a = 3.811 Å), and is 8.4 Å thick, with its lowest 50% of atoms held. It has (111) terraces three atoms wide, between (100) steps. In rev-vdW-DF2's tests of this slab with Cl, CO and an adatom, a finer k-mesh than the energies' moved an energy of adsorption by up to 0.02 eV (1.3%), a wider cell (where the site was the same) by 0.006 eV (0.4%), and more held layers by 0.03 eV (1.7%), where the percentages are of those energies' mean size. The clean slab has no moment in rev-vdW-DF2, but r²SCAN+rVV10 has a magnetic state that is 2 meV an atom lower, which isn't used.", "method": "Plane-wave PAW DFT in our DFT code. rev-vdW-DF2 made the structures and vibrations, from starts that learned potentials proposed, and r²SCAN+rVV10, optB88-vdW and RPBE are single points on those structures. optB88-vdW is close kin to rev-vdW-DF2, so their agreement shows little. RPBE has no dispersion, so it binds large fragments too weakly, to the slab and to each other. A star marks what is adsorbed. Energies are electronic, with no zero-point energy unless they say so. PET-MAD ran with D3 dispersion. The slab is Rh120, with its lowest 60 atoms held, in a cell of 1.78 nm² by 27.5 Å, with a dipole correction. Its k-mesh is 2×2 shifted for structures and 2×2 shifted for energies, which are extrapolated from a Gaussian smearing of 0.2 eV. Each energy had a search for lower electronic states. rev-vdW-DF2's also tested for a magnet, and the other methods have spin only where it found one. In a bond or a structure the slab's atoms are marked (s) and the layer's (l), and z is from the slab's highest atom under the layer alone. Atoms count as bonded within 1.22 times the sum of their covalent radii plus 0.1 Å, and hollows of different stacking aren't told apart. Wavenumbers are with the slab held still, so by the reduced mass the stretch of a bond to one of its atoms is too low, by up to about half where that atom is much the lighter. The layer is held still too, so the stretch of a heavy atom's bond to one of its light atoms can be several times too low. The layer's copies are spectators, and whatever the equation names is added to them. Every structure has that same count, which stay whole on the slab but are arranged anew, and its energy is taken against the layer alone, as its own search arranged it, which needn't be the lowest way. What is added can squeeze the spectators into the rest of a small cell, which can cost more than on a wide face at this coverage. Only a metal atom that is added, bare or in a complex, may bond to spectators, and not if one of its ligands is their like. Any other bond to one counts as another species, and so as another step. Whether such a layer would form, or last at a process's temperature, isn't tested here.", "the_layer_alone_in_rev-vdW-DF2": {"copies_by_their_bonds": {"H to 2 Rh": 10, "H to 3 Rh": 10}}, "known_errors": ["Against 9 binding energies of H, O and small molecules on Ru, Rh and Ir, derived from measurements, the mean absolute error was 0.33 eV (29% of the mean size) in rev-vdW-DF2, 0.49 (43%) in r²SCAN+rVV10, 0.33 (29%) in optB88-vdW and 0.29 (25%) in RPBE. In rev-vdW-DF2, all of them were too strong. RPBE's error is mostly that of NH₃ and two alkanes, which it binds too weakly or not at all. In rev-vdW-DF2, 7 differences between them of over 0.2 eV (0.61 on average) were 25% off, and 100% had the right sign. So rev-vdW-DF2 missed our pass mark (0.2 eV and 25%, with differences under 50% off and 85% right in sign). Trends between faces are barely tested. No measured case had a halogen, a precursor or a large ligand, or was on Mo or a compound.", "In all 26 whole reactions that were checked against tabulated enthalpies (of metal halides, carbonyls and RuO₄), all four methods put the way from the gaseous precursor to the film too far uphill, by a mean 1.6 to 1.9 eV a molecule (47% to 57% of the mean size). Their spread doesn't show this error, and how it's shared among the steps is unknown.", "That check is of clean faces. Among spectators only two values were checked, water's binding among O on Ru and CO's barrier to burning among O on Rh (with 0.44 of a layer, against the measured 0.5), and the mean absolute error was 0.18 eV (20% of the mean size) in rev-vdW-DF2, 0.33 (37%) in r²SCAN+rVV10, 0.18 (21%) in optB88-vdW and 0.27 (30%) in RPBE. These are too few for a pass.", "A lower arrangement may exist. A fragment that is no step's reactant has seldom had such a start.", "Of 161 random states and tops on covered faces, a search twice as long from another seed found one lower by over 0.1 eV for 29 (18%), by 1.12 eV at most, and only a higher one for 25. It found one for 1 of the 2 that had none.", "In 14 random cases with no spin in the narrower cells, VASP's r²SCAN+rVV10 gave the saddles' heights over their two ends within 0.008 eV of this program's on average (1.0% of their mean size), and 0.04 eV at worst."], "search": "The learned potential PET-MAD relaxed 56 starts, and then 32 changes to the lowest. The starts brought the free molecule down onto the layer or into a hole in it, or took its poses from the clean face, so a lower form may lie behind a barrier. One more had DFT's state on the clean face, held while the spectators settled. Another learned potential relaxed the lowest again. DFT relaxed 6 of the proposed structures.", "reaction": "Rh(MeCp)(chd)(g) → Rh(MeCp)(chd)*", "its_energy_eV": {"covered": {"rev-vdW-DF2": -2.36, "r²SCAN+rVV10": -3.06, "optB88-vdW": -2.21, "RPBE": 0.94, "range": "4.00 eV, 187% of their mean size (0.85 eV without RPBE)", "signs": "differ, but only by RPBE's"}, "clean": {"rev-vdW-DF2": -3.31, "r²SCAN+rVV10": -3.96, "optB88-vdW": -3.23, "RPBE": 0.03}}, "rise_from_the_clean_face_eV": {"rev-vdW-DF2": 0.95, "r²SCAN+rVV10": 0.89, "optB88-vdW": 1.03, "RPBE": 0.91, "range": "0.14 eV, 15% of their mean size (0.14 eV without RPBE)", "signs": "agree"}, "entrance": "PET-MAD pressed the molecule through the layer onto the slab and lifted it off in several ways, and DFT relaxed only the highest point of the lowest one or two, with the height of its centre held and springs that keep its bonds from stretching far, which can raise it. A point whose layer then moved by over 0.8 Å is passed over, so the easiest way in may be lower. It lay 3.5 Å from the slab, and at -0.59 eV against the free molecule in rev-vdW-DF2. So no clear barrier over the gas was seen, but the potential may hide one further in.", "in_rev-vdW-DF2": {"bonded": "Rh to 5 Rh; C to 1 Rh (×4)", "bonded_on_the_clean_face": "Rh to 5 Rh; C to 1 Rh (×5)", "bonds_to_the_slab_Å": {"Rh1–Rh(s)": [2.72, 2.72, 2.74, 2.75, 2.79], "C6–Rh(s)": [2.04], "C7–Rh(s)": [2.19], "C11–Rh(s)": [2.11], "C13–Rh(s)": [2.22]}, "own_bonds_Å": {"C2–C6": 1.52, "C6–C7": 1.49, "Rh1–C9": 2.15, "C7–C9": 1.49, "C9–C11": 1.5, "C6–C13": 1.49, "C11–C13": 1.48, "Rh1–C15": 2.19, "Rh1–C17": 2.18, "C15–C17": 1.44, "Rh1–C19": 2.33, "C17–C19": 1.41, "C19–C21": 1.51, "C21–C24": 1.54, "Rh1–C27": 2.35, "C15–C27": 1.41, "C24–C27": 1.5}, "bader_charge_e": 0.08, "bader_charges_e": {"Rh1": 0.26, "C2": 0.02, "C6": -0.06, "C7": -0.1, "C9": -0.08, "C11": -0.09, "C13": -0.1, "C15": -0.08, "C17": -0.1, "C19": -0.07, "C21": 0.05, "C24": 0.05, "C27": -0.07}, "work_function_eV": {"the_layer_alone": 5.7, "with_it": 4.37}, "wavenumbers_cm-1": "66 75 89 109 119 124 139 157 187 192 209 216 224 242 283 294 315 398 404 424 529 531 542 546 578 688 730 754 776 780 800 812 830 839 857 888 894 898 907 949 957 967 979 985 991 995 1042 1055 1079 1109 1120 1152 1181 1196 1203 1210 1254 1260 1295 1296 1319 1339 1386 1414 1417 1419 1423 1450 1466 2882 2912 2920 2922 2923 2933 2949 2950 2963 2985 3001 3016 3032 3059 3088", "to_the_nearest_spectators_Å": ["H14–H(l) 2.21", "H16–H(l) 2.24", "H16–H(l) 2.30"], "structure_Å": "Rh1 0.00 0.00 0.97; C2 -2.43 4.52 2.66; H3 -1.77 4.47 3.55; H4 -3.41 4.10 2.95; H5 -2.57 5.58 2.39; C6 -1.81 3.72 1.53; C7 -1.62 2.26 1.75; H8 -2.21 1.82 2.56; C9 -0.15 1.99 1.75; H10 0.25 1.79 2.74; C11 0.53 3.19 1.16; H12 1.40 3.54 1.74; C13 -0.53 4.20 0.93; H14 -0.27 5.25 1.15; C15 1.06 -1.58 2.03; H16 1.57 -2.34 1.43; C17 -0.34 -1.69 2.31; H18 -0.92 -2.56 1.97; C19 -0.91 -0.61 3.02; H20 -2.01 -0.57 3.08; C21 -0.15 0.05 4.14; H22 -0.32 -0.57 5.04; H23 -0.59 1.03 4.38; C24 1.36 0.17 3.83; H25 1.95 -0.37 4.60; H26 1.70 1.21 3.89; C27 1.72 -0.43 2.50; H28 2.74 -0.25 2.15; Rh(s) -0.29 1.41 -1.43; Rh(s) 0.24 -1.22 -1.48; Rh(s) 2.09 0.54 -0.73; Rh(s) -2.37 1.03 0.10; Rh(s) -1.91 -1.65 -0.05; Rh(s) -3.08 3.62 -0.06; Rh(s) 1.54 3.15 -0.69; Rh(s) -0.85 4.07 -1.27; H(l) -1.91 6.37 0.19; H(l) 3.33 -3.33 0.45; H(l) 0.13 -3.62 0.18"}, "doubts": ["Some of these results are doubtful; see the notes after them."], "notes_on_the_results": {"doubts": ["Rh(MeCp)(chd)* has a ring that lies on the surface, and holds its Rh by only one carbon, so it's well on the way to splitting.", "Rh(MeCp)(chd)* on the clean face has a ring that lies on the slab, and holds its Rh by only one carbon, so it's well on the way to splitting."]}, "run_times": ["a search for a fragment's layers with the learned potential PET-MAD (162 atoms): 3,652 s on 16 vCPUs (AMD EPYC).", "anneals by molecular dynamics, and relaxations with a learned potential, and not DFT (140 atoms): 106 s on one shared H100.", "relaxations with a learned potential, and not DFT, 2 runs (140 to 168 atoms): 1 to 2 s each on one shared H100.", "rev-vdW-DF2 relaxation of a slab in our DFT code, 10 runs (140 to 168 atoms): 114 to 2,266 s each on 16 vCPUs (AMD EPYC, AMD EPYC 9755, Intel Xeon).", "rev-vdW-DF2 single point on a slab in our DFT code, with a search for lower electronic states, 7 runs (140 to 168 atoms): 77 to 1,601 s each on 16 vCPUs (AMD EPYC, Intel Xeon).", "a search for a fragment's poses with the learned potential PET-MAD (148 atoms): 2,821 s on 16 vCPUs (AMD EPYC).", "a search for a fragment's poses among spectators with the learned potential PET-MAD (168 atoms): 1,976 s on 16 vCPUs (Intel Xeon).", "a search for spectators' places around a held fragment with the learned potential PET-MAD (168 atoms): 180 s on 16 vCPUs (AMD EPYC).", "r²SCAN+rVV10 single point on a slab in our DFT code, with a search for lower electronic states, 4 runs (140 to 168 atoms): 224 to 822 s each on 16 vCPUs (AMD EPYC, Intel Xeon).", "optB88-vdW single point on a slab in our DFT code, with a search for lower electronic states, 4 runs (140 to 168 atoms): 86 to 432 s each on 16 vCPUs (AMD EPYC, Intel Xeon).", "RPBE single point on a slab in our DFT code, with a search for lower electronic states, 4 runs (140 to 168 atoms): 63 to 211 s each on 16 vCPUs (AMD EPYC, Intel Xeon).", "rev-vdW-DF2 force constants of an adsorbate by finite differences in our DFT code, 5 runs (168 atoms): 1,746 to 3,320 s each on 16 vCPUs (AMD EPYC, Intel Xeon).", "rev-vdW-DF2 relaxation with a molecule's height held in our DFT code, with the learned potential PET-MAD choosing the steps (168 atoms): 1,665 s on 16 vCPUs (Intel Xeon)."]}